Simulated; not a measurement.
{"formula": "CaYAgTe2S", "space_group": "Cmcm", "property": "effective masses", "method": {"name": "r²SCAN+rVV10 without spin–orbit coupling or phonons, as the bare bands' conductivity masses, averaged over each edge's carriers at 300 K", "program": "The DFT code and BoltzTraP2 26.3.1", "known_error": "In our tests against HSE06 with spin–orbit coupling, r²SCAN's mean masses were 8% off for the electrons of 12 semiconductors and 13% off for the holes of nine, which were mostly too light."}, "notes": ["A carrier's mass is the harmonic mean over directions.", "The distance to the next band is the least at one k-point, among the states within 0.1 eV of the edge.", "Spin–orbit coupling on its heavy atoms can change the masses markedly.", "Coordinates of k are in the reciprocal axes of the conventional cell.", "The remaining notes are on the crystal's structure and ground state.", "r²SCAN+rVV10 puts Cu's and Ag's filled d levels too high, so such a compound's gap is typically 0.6 to 1.1 eV too narrow, and can close.", "With spin–orbit coupling a gap in r²SCAN+rVV10 is usually too narrow, so it needn't be nearer the real one than the gap without."], "structure": {"cell": {"a": 4.258, "b": 14.173, "c": 10.429}, "sites": [["Ag", "4c", 0, 0.4839, 0.25], ["Ca", "4c", 0, 0.7264, 0.25], ["Y", "4a", 0, 0, 0], ["Te", "8f", 0, 0.3492, 0.0592], ["S", "4c", 0, 0.0843, 0.25]], "relaxed_in": "r²SCAN+rVV10", "starting_structure": "a calculated one from the Open Quantum Materials Database"}, "values": {"electron_mass_mₑ": 0.6, "electron_masses_by_direction_mₑ": {"along a": 0.38, "along b": 0.72, "along c": 1.0}, "electron_density_of_states_mass_mₑ": 0.64, "effective_density_of_conduction_states_at_300_K_per_cm3": 1.3e+19, "conduction_bottom_at": "zone-boundary point k = (0, 1, 0)", "distance_to_the_next_conduction_band_eV": 0.28, "hole_mass_mₑ": 0.61, "hole_masses_by_direction_mₑ": {"along a": 0.49, "along b": 0.56, "along c": 0.91}, "hole_density_of_states_mass_mₑ": 0.66, "effective_density_of_valence_states_at_300_K_per_cm3": 1.4e+19, "valence_top_at": "Γ", "distance_to_the_next_valence_band_eV": 0.0}, "ground_state": {"method": "r²SCAN+rVV10", "program": "dft", "energy_above_hull_meV_per_atom": 92, "magnetic_order": "none"}, "run_times": {"this_property": ["r²SCAN+rVV10 single point with band energies, 6 runs (12 atoms, 48 k-points): from 5 s (bands at 42 k-points) to 29 s (bands at 152 k-points) on 16 vCPUs, summing to 2.0 min.", "BoltzTraP2, band interpolation and Boltzmann transport (12 atoms, 6 bands, 601 irreducible k-points): 15 s on 4 vCPUs (AMD EPYC).", "Together these used 34 vCPU-minutes."]}}